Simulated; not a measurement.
{"formula": "AgMn4Se8", "space_group": "F-43m", "property": "magnetic ground state among collinear orders", "method": {"name": "r²SCAN", "program": "dft", "known_error": "On metals of V to Ni other than oxides and halides in our tests, it told rightly whether a magnet has a net moment or is an antiferromagnet in 82 of 96, made strong magnets' net moments 14% too large on average, and gave moments to 13 of 22 that have no magnetic order. Its competing phases and elements may have used any of our builds. Put on one zero, their energies agreed within 0.13 meV per atom in nine of ten, but about one magnetic run in fifty ended in another state."}, "notes": ["The moments are spins alone, and a site's is that within a sphere whose radius is about 0.4 of its atom's shortest bond.", "A label such as Se1 counts that element's sites, in the structure's order.", "The polarisation is averaged over about 0.1 eV.", "Without a U, r²SCAN can turn an insulating sulfide or selenide with moments into a metal, as r²SCAN did GaV₄S₈ in our tests, though most such metals had no gap in HSE06 either.", "r²SCAN can give a metal moments that are too large, or that the real one lacks, and can choose the wrong order."], "caution": "Some of these results are doubtful; see the notes after them.", "values": {"magnetic_order": "ferromagnetic", "kind_of_order_is_decided_in_this_method": true, "net_moment_μB_per_formula_unit": 13.0, "magnetisation_T": 0.52, "site_moments_μB": {"Ag": -0.08, "Mn": 3.55, "Se1": -0.17, "Se2": -0.19}, "spin_polarisation_at_fermi_level_percent": 100, "whole_band_gap_of_the_insulating_spin_eV": 0.7, "list_of_orders": [{"order": "parallel spins", "energy_meV_per_magnetic_atom": 0}, {"order": "spins opposed in half of the Mn–Mn pairs at 3.60 Å, none at 3.84 Å and half at 6.44 Å", "energy_meV_per_magnetic_atom": 43}, {"order": "spins opposed in 2/3 of the Mn–Mn pairs at 3.60 Å, none at 3.84 Å and 2/3 at 6.44 Å", "energy_meV_per_magnetic_atom": 50}, {"order": "spins opposed in 2/3 of the Mn–Mn pairs at 3.60 Å, 2/3 at 3.84 Å and 2/3 at 6.44 Å", "energy_meV_per_magnetic_atom": 64}]}, "structure": {"cell": {"a": 10.523}, "sites": [["Ag", "4a", 0, 0, 0], ["Mn", "16e", 0.3791, 0.3791, 0.3791], ["Se", "16e", 0.1388, 0.1388, 0.1388], ["Se", "16e", 0.6177, 0.6177, 0.6177]], "relaxed_in": "r²SCAN", "starting_structure": "a calculated one from the Alexandria database"}, "ground_state": {"method": "r²SCAN", "program": "dft", "energy_above_hull_meV_per_atom": 14}, "notes_on_the_results": {"notes": ["By their coarse meshes of k-points, the list's energies can be several meV off.", "This is the lowest state found from six collinear starts. The list's distances and energies, per Mn, are from rougher runs with fewer k-points, on the structure relaxed from parallel spins. With the two compared states relaxed and with the full k-points, the best other state lies 38 meV per Mn higher. The list leaves out further states, from +69 up.", "It is a half-metal, with its gap in the minority spin."]}}